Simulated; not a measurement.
{"formula": "ErCuS2", "space_group": "Pnma", "property": "point defect", "of": {"defect": "interstitial H"}, "method": {"name": "HSE06 supercell at one k-point, with the atoms held where r²SCAN left them after a search in PBEsol, and corrected for its size", "program": "VASP 6.6.1, with our DFT code for the band gap and the permittivities, and pydefect 0.10.1 for the correction", "known_error": "Hydrogen's levels were 0.09 eV from measured ones on average in eight semiconductors."}, "notes": ["Charges from +1 to −3 were calculated, in a supercell of 64 atoms whose images lie 10.0 Å apart. There, at one mean-value k-point, away from Γ, VASP relaxed 19 defect structures with PBEsol, and then, with r²SCAN, the best at each charge that the defect held. A relaxation stops, often at its first step in the second functional, once it is predicted to gain under 4 meV more in the first or 8 meV in the second, and that gain is counted. One that runs out of steps may have up to 50 meV left. The size correction (after Kumagai and Oba) uses a static permittivity of 13.3 to 16.1 by axis.", "Only its likeliest places were calculated, so a lower one may have been missed. Only the nearest neighbours are listed, so longer bonds may be left out.", "The remaining notes are on the crystal's structure and ground state.", "Er is calculated as trivalent, with its 4f electrons held in the core, so their moment and levels are left out. Its PAW file is pslibrary's, regenerated with an added f projector that was set by agreement with VASP.", "r²SCAN puts Cu's and Ag's filled d levels too high, so such a compound's gap is typically 0.6 to 1.1 eV too narrow, and can close."], "caution": "Some of these results are doubtful; see the notes after them.", "structure": {"cell": {"a": 13.278, "b": 3.911, "c": 6.214}, "sites": [["Er", "4c", 0.1341, 0.25, 0.0003], ["Cu", "4c", 0.4556, 0.25, 0.1215], ["S", "4c", 0.2956, 0.25, 0.2595], ["S", "4c", 0.4603, 0.25, 0.744]], "relaxed_in": "r²SCAN", "starting_structure": "a measured one from the Crystallography Open Database"}, "values": {"host_band_gap_eV": 2.66, "stable_charges": [1, -1], "transition_levels": [{"charges": "+1/-1", "above_valence_band_eV": 1.59, "below_conduction_band_eV": 1.07}]}, "ground_state": {"method": "r²SCAN", "program": "our DFT code", "energy_above_hull_meV_per_atom": 0, "magnetic_order_without_4f_moments": "none"}, "notes_on_the_results": {"notes": ["VASP then ran HSE06 on four of the defect's structures and on the perfect cell, with the atoms held. Those are the states that were stable in r²SCAN or might become so, and the hybrid hasn't tested any other charge. The valence-band top is the perfect cell's highest level, moved by r²SCAN's step from its k-point to the true top, and the gap of 2.7 eV is HSE06's by our DFT code. The 4f electrons of Er are held in the core, so any band edge, level or trapping that they would bring is left out.", "As the Fermi level rises through the gap, the defect's charge goes from +1 to −1. (+1/−1) lies 1.59 eV above the valence-band top and 1.07 eV below the conduction-band bottom. It takes more than one electron at once (negative U), and there the charge 0 lies 0.67 eV higher.", "Counting from the valence-band top, the study from r²SCAN's energies, in the same gap, has (+1/−1) at 1.62 eV.", "At a charge of +1, it has 1 S at 1.38 Å, and one Cu atom has moved 0.8 Å away from it. At a charge of −1, it has 1 Cu at 1.91 Å and 3 Er at 2.13 to 2.20 Å.", "HSE06 often makes so wide a gap too narrow, by a few tenths of an eV or, in the widest, by over 2 eV, so levels may lie further from one edge or both than is given, and one just inside the true gap may be missed."]}, "run_times": {"this_property": ["Our DFT code, r²SCAN single point (16 atoms, 30 k-points): 10 s on 4 vCPUs (AMD EPYC).", "Our DFT code, HSE06 single point with band energies (16 atoms, 30 k-points, bands at 4 k-points): 2.3 min on 16 vCPUs (AMD EPYC).", "Our DFT code, r²SCAN single point with band energies (16 atoms, 64 k-points, bands at 4 k-points): 19 s on 4 vCPUs (AMD EPYC).", "Our DFT code, r²SCAN DFPT Γ-point phonons, permittivity and Born charges with their ground state (16 atoms, 48 k-points, 384-point k-mesh for the field's response in a reduced basis): 8.5 min on 16 vCPUs (AMD EPYC).", "pydefect, finite-size charge corrections, 25 runs: 1 to 3 s each on 4 vCPUs, summing to 47 s.", "Its runs, timed or not, include those on the perfect crystal, and the semilocal search for the defect's structures."]}}